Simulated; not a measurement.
{"formula": "Nb5Rh4Pd", "space_group": "P4/mmm", "property": "relaxed structure and formation energy", "method": {"name": "r²SCAN", "program": "dft", "known_error": "On alloys and other crystals with few anions or none in our tests, it missed measured formation enthalpies by 0.05 eV per atom and volumes by 1.5% on average. Its competing phases and elements may have used any of our builds. Put on one zero, their energies agreed within 0.13 meV per atom in nine of ten, but about one magnetic run in fifty ended in another state."}, "notes": ["A learned potential took the relaxation's first steps, and DFT finished it. No distortion of lower symmetry was looked for, except any that an order of spins or orbitals brings, so the crystal may be unstable against one.", "The hull is built from a list of measured and predicted phases of these elements, in the same method. Most of those were relaxed by a learned potential and then loosely by DFT, which in a few left the potential's cell as it was.", "In our tests the cohesive energies of 22 transition metals missed by 0.4 eV per atom on average, and a compound carries its elements' errors in proportion.", "The states at the Fermi level are averaged over about 0.1 eV.", "A label such as Nb1 counts that element's sites, in the structure's order.", "The formation energy is relative to bcc Nb, fcc Rh and fcc Pd (ferromagnetic in r²SCAN, unlike the real metal; the moments lower that metal by about 10 meV per Pd atom).", "Our list of phases has no other structure of this formula, so none was compared."], "values": {"formation_energy_eV_per_atom": -0.423, "energy_above_hull_meV_per_atom": 13, "cohesive_energy_eV_per_atom": 6.23, "band_gap_eV": 0.0, "states_at_fermi_level_per_eV_per_atom": 0.8, "unenhanced_sommerfeld_coefficient_mJ_per_K2_per_mol_of_atoms": 1.88, "density_g_per_cm3": 10.37, "volume_Å3_per_atom": 15.73, "magnetic_order": "none", "dimensions_of_bonding": 3, "is_polar": false, "nearest_neighbours_Å": {"Nb–Rh": 2.77, "Pd–Pd": 2.84}, "neighbours": {"Nb1": "8 Rh at 2.78 Å and 4 Nb at 2.84 Å [cuboctahedron]", "Nb2": "8 Rh at 2.79 Å and 4 Nb at 2.84 Å [cuboctahedron]", "Nb3": "4 Rh at 2.77 Å, 4 Nb at 2.84 Å and 4 Pd at 2.87 Å [cuboctahedron]", "Rh1": "8 Nb (4 at 2.78 and 4 at 2.79 Å) and 4 Rh at 2.84 Å [cuboctahedron]", "Rh2": "8 Nb (4 at 2.77 and 4 at 2.79 Å) and 4 Rh at 2.84 Å [cuboctahedron]", "Pd": "4 Pd at 2.84 Å and 8 Nb at 2.87 Å [cuboctahedron]"}, "shortest_distances_of_other_pairs_Å": {"Rh–Pd": 3.96}, "lowest_mixture_of_other_formulas": [{"formula": "NbRh", "space_group": "P4/mmm", "share_of_atoms": 0.7, "formation_energy_eV_per_atom": -0.452, "structure_is_from": "the Materials Project"}, {"formula": "NbPd2", "space_group": "Immm", "share_of_atoms": 0.15, "formation_energy_eV_per_atom": -0.436, "structure_is_from": "the Materials Project"}, {"formula": "Nb2Rh", "space_group": "P4_2/mnm", "share_of_atoms": 0.15, "formation_energy_eV_per_atom": -0.365, "structure_is_from": "Alexandria"}], "energy_above_that_mixture_meV_per_atom": 13}, "structure": {"cell": {"a": 2.836, "c": 19.549}, "sites": [["Nb", "1a", 0, 0, 0], ["Nb", "2g", 0, 0, 0.1978], ["Nb", "2g", 0, 0, 0.3949], ["Rh", "2h", 0.5, 0.5, 0.0985], ["Rh", "2h", 0.5, 0.5, 0.2972], ["Pd", "1d", 0.5, 0.5, 0.5]], "relaxed_in": "r²SCAN", "before_relaxation": {"source": "a calculated one from the Alexandria database", "space_group": "P4/mmm", "cell": {"a": 2.867, "c": 19.619}, "sites": [["Nb", "1a", 0, 0, 0], ["Nb", "2g", 0, 0, 0.1981], ["Nb", "2g", 0, 0, 0.395], ["Rh", "2h", 0.5, 0.5, 0.0986], ["Rh", "2h", 0.5, 0.5, 0.2979], ["Pd", "1d", 0.5, 0.5, 0.5]]}}, "notes_on_the_results": {"notes": ["No lower state came from starting with parallel or opposed spins."]}, "run_times": {"relaxation_and_ground_state": ["The learned potential PET-MAD, first guess at the structure, which DFT may not use (10 atoms): 12 s on 4 vCPUs (AMD EPYC).", "r²SCAN single point, 20 runs: from 13 s (10 atoms, 196 k-points, light settings) to 37 s (20 atoms, 98 k-points, spin-polarised, light settings) on 4 vCPUs (AMD EPYC), summing to 7.6 min.", "r²SCAN single point, 2 runs (20 atoms, spin-polarised, light settings): 12 s (98 k-points) and 12 s (121 k-points) on 16 vCPUs (AMD EPYC).", "r²SCAN relaxation (10 atoms, 242 k-points, 5 steps): 34 s on 4 vCPUs (AMD EPYC).", "r²SCAN relaxation (10 atoms, 576 k-points, 4 steps): 14 s on 16 vCPUs (AMD EPYC).", "r²SCAN single point with band energies (10 atoms, 288 k-points, bands at 155 k-points): 11 s on 16 vCPUs (AMD EPYC).", "Together these used 47 vCPU-minutes."]}}